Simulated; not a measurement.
{"formula": "Nb4InB2As", "space_group": "P-6m2", "property": "relaxed structure and formation energy", "method": {"name": "r²SCAN", "program": "dft", "known_error": "On alloys and other crystals with few anions or none in our tests, it missed measured formation enthalpies by 0.05 eV per atom and volumes by 1.5% on average. Its competing phases and elements may have used any of our builds. Put on one zero, their energies agreed within 0.13 meV per atom in nine of ten, but about one magnetic run in fifty ended in another state."}, "notes": ["A learned potential took the relaxation's first steps, and DFT finished it. No distortion of lower symmetry was looked for, except any that an order of spins or orbitals brings, so the crystal may be unstable against one.", "The hull is built from a list of measured and predicted phases of these elements, in the same method. Most of those were relaxed by a learned potential and then loosely by DFT, which in a few left the potential's cell as it was.", "In our tests the cohesive energies of 22 transition metals missed by 0.4 eV per atom on average, and a compound carries its elements' errors in proportion.", "The states at the Fermi level are averaged over about 0.1 eV.", "A label such as Nb1 counts that element's sites, in the structure's order.", "Our list of phases has no other structure of this formula, so none was compared."], "structure": {"cell": {"a": 3.322, "c": 13.194}, "sites": [["Nb", "2g", 0, 0, 0.3632], ["Nb", "2h", "1/3", "2/3", 0.1786], ["In", "1a", 0, 0, 0], ["B", "2i", "2/3", "1/3", 0.2679], ["As", "1d", "1/3", "2/3", 0.5]], "relaxed_in": "r²SCAN", "before_relaxation": {"source": "a calculated one from the Open Quantum Materials Database", "space_group": "P-6m2", "cell": {"a": 3.328, "c": 13.259}, "sites": [["Nb", "2g", 0, 0, 0.3621], ["Nb", "2h", "1/3", "2/3", 0.1777], ["In", "1a", 0, 0, 0], ["B", "2i", "2/3", "1/3", 0.2668], ["As", "1d", "1/3", "2/3", 0.5]]}}, "values": {"formation_energy_eV_per_atom": -0.632, "energy_above_hull_meV_per_atom": 54, "cohesive_energy_eV_per_atom": 6.05, "band_gap_eV": 0.0, "states_at_fermi_level_per_eV_per_atom": 0.28, "unenhanced_sommerfeld_coefficient_mJ_per_K2_per_mol_of_atoms": 0.65, "density_g_per_cm3": 7.68, "volume_Å3_per_atom": 15.76, "magnetic_order": "none", "dimensions_of_bonding": 3, "is_polar": false, "nearest_neighbours_Å": {"Nb–B": 2.25, "Nb–As": 2.63, "Nb–In": 3.04}, "neighbours": {"Nb1": "3 B at 2.29 Å, 3 As at 2.63 Å and 9 Nb (3 at 3.10 and 6 at 3.32 Å) [NbB₃As₃ octahedron, angles 78 to 94°]", "Nb2": "3 B at 2.25 Å, 3 In at 3.04 Å and 9 Nb (3 at 3.10 and 6 at 3.32 Å)", "In": "6 Nb at 3.04 Å and 6 In at 3.32 Å [anticuboctahedron]", "B": "6 Nb (3 at 2.25 and 3 at 2.29 Å)", "As": "6 Nb at 2.63 Å"}, "lowest_mixture_of_other_formulas": [{"formula": "Nb5B2As", "space_group": "I4/mcm", "share_of_atoms": 0.5, "formation_energy_eV_per_atom": -0.75, "structure_is_from": "Alexandria"}, {"formula": "NbB", "space_group": "Cmcm", "share_of_atoms": 0.25, "formation_energy_eV_per_atom": -0.851, "structure_is_from": "the Materials Project"}, {"formula": "NbAs", "space_group": "I4_1md", "share_of_atoms": 0.125, "formation_energy_eV_per_atom": -0.792, "structure_is_from": "the Materials Project"}, {"formula": "In", "share_of_atoms": 0.125}], "energy_above_that_mixture_meV_per_atom": 54}, "notes_on_the_results": {"notes": ["Through its 3 As, Nb1 shares a face with 1 Nb, and corners with 12 Nb (Nb–As–Nb 78 to 137°). That count leaves out In and B.", "The formation energy is relative to bcc Nb, tetragonal In, α-rhombohedral B and black As (not its usual form).", "No lower state came from starting with parallel spins.", "It has no gap, as the valence and conduction bands overlap, by at least 0.45 eV."]}, "run_times": {"relaxation_and_ground_state": ["The learned potential PET-MAD, first guess at the structure, which DFT may not use (8 atoms): 12 s on 4 vCPUs (Intel Xeon).", "r²SCAN single point, 5 runs (8 atoms): from 4 s (363 k-points, light settings) to 12 s (900 k-points) on 4 vCPUs (AMD EPYC), summing to 39 s.", "r²SCAN relaxation (8 atoms, 363 k-points, 6 steps): 10 s on 4 vCPUs (AMD EPYC).", "r²SCAN single point with band energies, 3 runs (8 atoms, 432 k-points): from 6 s (bands at 23 k-points) to 15 s (bands at 150 k-points) on 4 vCPUs (AMD EPYC), summing to 28 s.", "r²SCAN single point with band energies (8 atoms, 432 k-points, bands at 503 k-points): 10 s on 16 vCPUs (AMD EPYC).", "Together these used 8.6 vCPU-minutes."]}}